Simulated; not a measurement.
{"formula": "K2MgUS4", "space_group": "P2/m", "property": "relaxed structure and formation energy", "method": {"name": "r²SCAN+rVV10", "program": "dft", "known_error": "On compounds of Pa to Cm in our tests, with or without rVV10, it missed over 50 measured formation enthalpies by 0.07 to 0.08 eV per atom and 147 volumes by 2.2% on average. Its competing phases and elements may have used any of our builds. Put on one zero, their energies agreed within 0.13 meV per atom in nine of ten, but about one magnetic run in fifty ended in another state."}, "notes": ["A learned potential took the relaxation's first steps, and DFT finished it. No distortion of lower symmetry was looked for, except any that an order of spins or orbitals brings, so the crystal may be unstable against one.", "The values with spin–orbit coupling rest on a further run, with no atom moved and the spins started along c. All the others leave it out. With Pa to Cm we haven't tested the coupling's effect on the formation energy against measurement, and it can differ much between functionals and between programs.", "The hull is built from a list of measured and predicted phases of these elements, in the same method. Most of those were relaxed by a learned potential and then loosely by DFT, which in a few left the potential's cell as it was.", "In our tests the cohesive energies of Th to Cm missed by up to 1 eV per atom.", "A label such as K1 counts that element's sites, in the structure's order.", "The formation energy is relative to bcc K, hcp Mg, α-U and orthorhombic S₈.", "Our list of phases has no other structure of this formula, so none was compared.", "A partly filled 5f shell has several states in r²SCAN, and a calculation can end in one that is up to 0.1 eV per atom above the lowest, with another gap and another ranking of the magnetic orders.", "The moments on uranium are the spins alone, without the orbital moment, which opposes the spin and is usually as large or larger. The real moments on uranium, and their order, may be quite different, or they may vanish.", "Uranium has no stable isotope, so this crystal is radioactive.", "Its two gaps alone don't show whether spin–orbit coupling has inverted the bands.", "With spin–orbit coupling a gap in r²SCAN+rVV10 is usually too narrow, unless the bands are inverted, so it needn't be nearer the real one than the gap without.", "r²SCAN+rVV10 can choose the wrong magnetic order, or give one to a crystal that really has none."], "caution": "Some of these results are doubtful; see the notes after them.", "values": {"formation_energy_eV_per_atom": -1.707, "energy_above_hull_meV_per_atom": 28, "cohesive_energy_eV_per_atom": 4.45, "band_gap_eV": 0.49, "gap_is_direct": false, "least_direct_gap_eV": 0.67, "density_g_per_cm3": 3.96, "volume_Å3_per_atom": 24.55, "magnetic_order": "ferromagnetic", "kind_of_order_is_decided_in_this_method": false, "net_moment_μB_per_formula_unit": 2.0, "formation_energy_with_spin_orbit_eV_per_atom": -1.708, "band_gap_with_spin_orbit_eV": 0.32, "dimensions_of_bonding": 3, "is_polar": false, "nearest_neighbours_Å": {"U–S": 2.66, "Mg–S": 2.67, "K–S": 3.13}, "neighbours": {"K1": "6 S (4 at 3.13 and 2 at 3.16 Å) [KS₆ octahedron, angles 76 to 104°]", "K2": "6 S (2 at 3.14 and 4 at 3.19 Å) [KS₆ octahedron, angles 77 to 103°]", "Mg": "6 S (2 at 2.67 and 4 at 2.70 Å) [MgS₆ octahedron, angles 83 to 97°]", "U": "6 S (2 at 2.66 and 4 at 2.75 Å) [US₆ octahedron, angles 85 to 95°]", "S1": "1 U at 2.66 Å, 2 Mg at 2.70 Å and 3 K (1 at 3.16 and 2 at 3.19 Å)", "S2": "1 Mg at 2.67 Å, 2 U at 2.75 Å and 3 K (2 at 3.13 and 1 at 3.14 Å)"}, "shortest_distances_of_other_pairs_Å": {"K–K": 3.92, "Mg–U": 3.92}, "lowest_mixture_of_other_formulas": [{"formula": "K2US3", "space_group": "C2/m", "share_of_atoms": 0.75, "formation_energy_eV_per_atom": -1.746, "structure_is_by_analogy": true}, {"formula": "MgS", "space_group": "Fm-3m", "share_of_atoms": 0.25, "formation_energy_eV_per_atom": -1.699, "structure_is_from": "the Materials Project"}], "energy_above_that_mixture_meV_per_atom": 28}, "structure": {"cell": {"a": 6.714, "b": 4.034, "c": 7.614, "beta": 107.72}, "sites": [["K", "1a", 0, 0, 0], ["K", "1e", 0.5, 0.5, 0], ["Mg", "1f", 0, 0.5, 0.5], ["U", "1g", 0.5, 0, 0.5], ["S", "2m", 0.2316, 0, 0.6956], ["S", "2n", 0.2608, 0.5, 0.2963]], "relaxed_in": "r²SCAN+rVV10", "before_relaxation": {"source": "a calculated one from the Alexandria database", "space_group": "P2/m", "cell": {"a": 6.802, "b": 4.017, "c": 7.705, "beta": 107.6}, "sites": [["K", "1a", 0, 0, 0], ["K", "1e", 0.5, 0.5, 0], ["Mg", "1f", 0, 0.5, 0.5], ["U", "1g", 0.5, 0, 0.5], ["S", "2m", 0.2306, 0, 0.6919], ["S", "2n", 0.2661, 0.5, 0.2988]]}}, "notes_on_the_results": {"notes": ["Through its 6 S, Mg shares edges with 2 Mg and 4 U. Through its 6 S, U shares edges with 4 Mg and 2 U. That count leaves out K.", "The magnetic order is undecided, since the states that were compared may fill their orbitals differently.", "The gap depends on the magnetic order: on the k-points of the final runs in r²SCAN+rVV10, an order with opposed spins at +17.2 meV per U has a gap about 0.3 eV wider than the given order's.", "The band gap is indirect, from Γ to the zone-boundary point k = (0, 0.5, 0.5). Both edges of the gap belong to the majority spin. The least direct gap within one spin lies at the zone-boundary point k = (0.5, 0, −0.5). r²SCAN puts the filled 5f levels of uranium too high and the empty ones too low, so the real gap may be much wider than r²SCAN's. Here k is in the reciprocal axes of the conventional cell."]}, "run_times": {"relaxation_and_ground_state": ["The learned potential PET-OMat, first guess at the structure, which DFT may not use (8 atoms): 9 s on 4 vCPUs (AMD EPYC).", "r²SCAN+rVV10 single point, 9 runs (8 atoms): from 12 s (60 k-points, light settings) to 24 s (60 k-points, spin-polarised, light settings) on 4 vCPUs (Intel Xeon), summing to 2.6 min.", "r²SCAN+rVV10 single point, 10 runs (spin-polarised): from 5 s (16 atoms, 36 k-points, light settings) to 40 s (16 atoms, 120 k-points) on 16 vCPUs, summing to 2.5 min.", "r²SCAN+rVV10 relaxation, 3 runs (spin-polarised): from 1.7 min (8 atoms, 100 k-points, 6 steps) to 5.8 min (16 atoms, 48 k-points, 4 steps) on 16 vCPUs (Intel Xeon), summing to 11 min.", "r²SCAN+rVV10 single point, 2 runs (16 atoms, 120 k-points, spin-polarised): 2.6 to 4.3 min each on 16 vCPUs (Intel Xeon).", "r²SCAN+rVV10 single point with band energies, 2 runs (8 atoms, 200 k-points, spin-polarised): 18 s (bands at 47 k-points) and 24 s (bands at 200 k-points) on 16 vCPUs (Intel Xeon).", "r²SCAN+rVV10 single point with band energies (8 atoms, 60 k-points, bands at 18 k-points, spin-polarised): 32 s on 4 vCPUs (Intel Xeon).", "r²SCAN+rVV10+SOC single point with band energies, 2 runs (8 atoms, 60 k-points): 15 s (bands at 18 k-points) and 22 s (with a search for the band edges over many further k-points) on 16 vCPUs (Intel Xeon).", "Together these used 6.1 vCPU-hours."]}}